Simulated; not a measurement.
{"formula": "Li2Ba2BiP", "space_group": "P-6m2", "property": "Bader charges", "method": {"name": "r²SCAN+rVV10, with Bader's analysis of the density", "program": "our DFT code", "known_error": "In our tests on over 100 crystals, our DFT code's and VASP's mean charges of an element differed by 0.01 e in the median, and by about 0.3 e at most, in perchlorates, where our DFT code's match a calculation with all the electrons."}, "notes": ["A Bader charge is not an oxidation state: in a salt it's usually smaller, and in an alloy it also counts how the atoms share the space.", "Our own script averages the atoms' charges, and gives any maximum of the density on a bond between two like atoms of a non-metal or metalloid to those atoms.", "The values leave out spin–orbit coupling.", "The remaining notes are on the crystal's structure and ground state.", "The ground state's two gaps alone don't show whether spin–orbit coupling has inverted the bands.", "Without spin–orbit coupling, the gap in r²SCAN+rVV10 of a compound of Pb, Bi or Po can be far wider than the real one, as it is in PbTe and Bi₂Te₃.", "With spin–orbit coupling a gap in r²SCAN+rVV10 is usually too narrow, unless the bands are inverted, so it needn't be nearer the real one than the gap without."], "values": {"mean_charges_e": {"Li": 0.85, "Ba": 1.27, "Bi": -2.09, "P": -2.16}, "mean_basin_volumes_Å3": {"Li": 4.3, "Ba": 30.0, "Bi": 58.3, "P": 47.8}}, "structure": {"cell": {"a": 4.749, "c": 8.942}, "sites": [["Li", "1a", 0, 0, 0], ["Li", "1d", "1/3", "2/3", 0.5], ["Ba", "2i", "2/3", "1/3", 0.234], ["Bi", "1b", 0, 0, 0.5], ["P", "1c", "1/3", "2/3", 0]], "relaxed_in": "r²SCAN+rVV10", "starting_structure": "a calculated one from the Open Quantum Materials Database"}, "ground_state": {"method": "r²SCAN+rVV10", "program": "our DFT code", "energy_above_hull_meV_per_atom": 38, "magnetic_order": "none"}, "run_times": {"this_property": ["Our DFT code, r²SCAN+rVV10 single point with Bader charges (6 atoms, 320 k-points): 19 s on 4 vCPUs (Intel Xeon)."]}}